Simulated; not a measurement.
{"formula": "Ca3(BO3)As", "space_group": "P6_3/mmc", "property": "band gap", "method": {"name": "HSE06, without phonons or spin–orbit coupling, but for the values that name the coupling", "program": "dft", "known_error": "In our tests on 150 semiconductors to which it gave 1 to 4 eV, HSE06 missed the measured gap by 0.3 eV on average, and was up to about 1 eV too narrow in ionic ones."}, "notes": ["In our tests on 16 gaps under 4 eV, HSE06 with the coupling was 0.2 eV narrower than measured on average, and it can be 1 eV narrower in an ionic crystal."], "structure": {"cell": {"a": 5.072, "c": 12.116}, "sites": [["Ca", "2b", 0, 0, 0.25], ["Ca", "4f", "1/3", "2/3", 0.6057], ["B", "2c", "1/3", "2/3", 0.25], ["As", "2a", 0, 0, 0], ["O", "6h", 0.4891, 0.9782, 0.25]], "relaxed_in": "r²SCAN", "starting_structure": "a calculated one, made by putting other elements into a structure from the Materials Project or the Crystallography Open Database and relaxing it with the learned potential PET-OMat"}, "values": {"band_gap_eV": 3.05, "gap_type": "direct", "valence_top_at": "Γ", "conduction_bottom_at": "Γ", "least_direct_gap_eV": 3.05, "band_gap_with_spin_orbit_eV": 2.99}, "ground_state": {"method": "r²SCAN", "program": "dft", "energy_above_hull_meV_per_atom": 0, "band_gap_eV": 2.85, "magnetic_order": "none"}, "notes_on_the_results": {"notes": ["The gap with spin–orbit coupling is HSE06's, less the 0.06 eV that the coupling takes from the gap in r²SCAN on this structure."]}, "run_times": {"this_property": ["HSE06 single point with band energies (16 atoms, 50 k-points, bands at 4 k-points): 35 s on 16 vCPUs (AMD EPYC).", "r²SCAN+SOC single point with band energies (16 atoms, 50 k-points, with a search for the band edges over many further k-points): 14 s on 16 vCPUs (AMD EPYC).", "Together these used 13 vCPU-minutes.", "Of these, the runs added for a study of the band edges with spin–orbit coupling (methods run: r²SCAN+SOC) used 3.7 vCPU-minutes.", "A calculation may also rest on runs that weren't added for it."]}}